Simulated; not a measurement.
{"formula": "Tm2S3", "space_group": "Ia-3", "property": "band gap under pressure", "method": {"name": "r²SCAN, from cells of slightly less and more volume with the shape and atoms relaxed, at 0 K", "program": "our DFT code", "known_error": "In our tests of r²SCAN on nine mostly stiff crystals without moments, the gap's dE/d ln V was on average 1.0 eV from the measured one and its dE/dP 7 meV per GPa, though a soft crystal's error per GPa can be many times that; none of those tests used our PAW files with 4f in the core."}, "notes": ["With 4f held in the core, the band edges are those of the other electrons, and the real crystal may have a 4f level between them.", "The remaining notes are on the crystal's structure and ground state.", "Tm is calculated as trivalent, with its 4f electrons held in the core, so their moment and levels are left out. Its PAW file is pslibrary's, regenerated with an added f projector that was set by agreement with VASP.", "Tm's empty 4f level may really lie below the conduction band, and narrow the gap.", "The gap in r²SCAN is usually too narrow, unless a real 4f level lies inside it."], "structure": {"cell": {"a": 12.488}, "sites": [["Tm", "8a", 0, 0, 0], ["Tm", "24d", 0.2981, 0, 0.25], ["S", "48e", 0.0892, 0.1434, 0.6335]], "relaxed_in": "r²SCAN", "starting_structure": "a measured one from the Crystallography Open Database"}, "values": {"gap_slope_with_pressure_meV_per_GPa": -35.9, "gap_slope_with_log_volume_eV": 2.64, "least_direct_gap_slope_with_log_volume_eV": 2.64, "hydrostatic_bulk_modulus_GPa": 73.5}, "ground_state": {"method": "r²SCAN", "program": "our DFT code", "energy_above_hull_meV_per_atom": 0, "band_gap_eV": 2.64, "magnetic_order_without_4f_moments": "none"}, "notes_on_the_results": {"notes": ["With 2% less and more volume (steps of 0.02 in ln V), and the shape and atoms relaxed, the pressure changes by +1.52 and −1.42 GPa, which is a bulk modulus of 73.5 GPa.", "The r²SCAN gap changes by −54 meV when squeezed and by +51 meV when stretched, so dE/d ln V is 2.64 eV and dE/dP is −35.9 meV per GPa.", "The gap stays direct, so the least direct gap has nearly the same slope."]}, "run_times": {"this_property": ["Our DFT code, r²SCAN relaxation in a fixed cell, 3 runs (40 atoms, 4×4×4 k-mesh): from 21 s (2 steps) to 31 s (3 steps) on 16 vCPUs (AMD EPYC), summing to 79 s.", "Our DFT code, r²SCAN single point with band energies, 3 runs (40 atoms, 3×3×3 k-mesh, bands at 18 k-points): 18 to 23 s each on 16 vCPUs (AMD EPYC), summing to 59 s.", "Together these used 37 vCPU-minutes."]}}